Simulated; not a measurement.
{"formula": "TiPtSn", "space_group": "F-43m", "property": "relaxed structure and ground state", "method": {"name": "r²SCAN", "program": "dft", "spin_orbit_shift_from": {"band gap": "r²SCAN+SOC", "formation energy": "r²SCAN+SOC"}, "in_general": "The crystal is relaxed with density functional theory in a plane-wave PAW code, using r²SCAN, a meta-GGA functional, with spin. DFT starts from a learned potential's guess (PET-MAD or PET-OMat) where that lies near the starting structure, and from the starting structure too where the guess goes far. A few collinear magnetic orders are tried wherever a moment survives, and the relaxation keeps the starting symmetry unless such an order lowers it. All this is at 0 K, for perfectly ordered crystals, without zero-point energy, spin–orbit coupling, a Hubbard U or long-range dispersion forces."}, "structure": {"cell": {"a": 6.188}, "sites": [["Ti", "4a", 0, 0, 0], ["Pt", "4c", 0.25, 0.25, 0.25], ["Sn", "4b", 0.5, 0.5, 0.5]], "relaxed_in": "r²SCAN", "starting_structure": "a measured one from the Crystallography Open Database", "before_relaxation": {"space_group": "F-43m", "cell": {"a": 6.16}, "sites": [["Ti", "4a", 0, 0, 0], ["Pt", "4c", 0.25, 0.25, 0.25], ["Sn", "4b", 0.5, 0.5, 0.5]]}}, "values": {"volume_Å3_per_atom": 19.75, "density_g_per_cm3": 10.14, "formation_energy_eV_per_atom": -0.935, "cohesive_energy_eV_per_atom": 5.48, "band_gap_eV": 0.98, "least_direct_gap_eV": 1.67, "formation_energy_with_spin_orbit_eV_per_atom": -0.931, "band_gap_with_spin_orbit_eV": 0.87, "magnetic_order": "none"}, "measured": ["Measured at an unlisted temperature: a = 6.160 Å (Palstra et al., Journal of Magnetism and Magnetic Materials 67, 331, 1987; COD 1522660). The relaxed volume is 1.4% larger."], "notes_on_the_results": {"notes": ["Relaxed TiPtSn: space group F-43m, 3 atoms in the primitive cell, 19.75 Å³ per atom, 10.14 g/cm³", "Neighbours: Ti has 4 Pt at 2.68 Å and 6 Sn at 3.09 Å. Pt has 4 Ti at 2.68 Å and 4 Sn at 2.68 Å. Sn has 4 Pt at 2.68 Å and 6 Ti at 3.09 Å.", "Formation energy: −0.935 eV per atom, from ω-Ti (space group P6/mmm, lower in r²SCAN than its usual form), fcc Pt (space group Fm-3m) and grey Sn (space group Fd-3m).", "Magnetism: no moments survive from a start with parallel spins.", "Band gap (r²SCAN): 0.98 eV, indirect, from Γ to X. The least direct gap is 1.67 eV, at a point near k = (0.29, 0.29, 0). Here k is in the reciprocal axes of the conventional cell.", "Band gap in r²SCAN, with spin–orbit coupling: 0.87 eV, against 0.98 eV without it. With it the least direct gap is 1.53 eV.", "In r²SCAN the coupling raises the formation energy by 0.004 eV per atom, to −0.931."]}, "run_times": {"this_calculation": ["r²SCAN single point, 3 runs (3 atoms): from 4 s (5×5×5 k-mesh) to 9 s (6×6×6 k-mesh, spin-polarised) on 4 vCPUs (Intel Xeon), summing to 19 s.", "r²SCAN relaxation (3 atoms, 7×7×7 k-mesh, 5 steps): 4 s on 4 vCPUs (Intel Xeon 6975P-C).", "r²SCAN single point with band energies, 2 runs (3 atoms, 6×6×6 k-mesh): 3 s (bands at 46 k-points) and 4 s (bands at 15 k-points) on 4 vCPUs.", "r²SCAN+SOC single point with band energies, 2 runs (3 atoms, 5×5×5 k-mesh): 4 s (bands at 10 k-points) and 10 s (with a search for the band edges over many further k-points) on 4 vCPUs (Intel Xeon).", "Together these used 2.9 vCPU-minutes."]}}